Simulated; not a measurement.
{"material": "amorphous SiO₂/largely crystalline HfO₂ with an oxide layer of 75% Ac and 25% Lu", "family": "dipole layers between amorphous silica and largely crystalline hafnia", "design": {"dopant": "Ac", "codopant": "Lu", "share": 25}, "added_cations_1e14_per_cm2": {"Ac": 5.44, "Lu": 1.81}, "method": "Learned potentials made this structure. NEP89 quenched the two films, and PET-MAD relaxed them, and then, with every mass set to 25 u, melted the middle of the stack at 5000 K, held it at 3200 K for 4.5 ps, cooled it to 1400 K in 9 ps and then to 100 K, and relaxed it. r²SCAN at 500 eV (PAW, Γ point, dipole correction) then relaxed it for up to 12 steps, towards 0.12 eV/Å. Atoms tagged 0 stayed where the potentials put them, and those tagged 2 moved as one body. The undoped stacks' and crystalline oxides' values were calculated beforehand in the DFT code, with the same PAW files. A threshold shift is the vacuum step of a blank, which is the same stack with a layer of HfO₂, less this stack's.", "check_against_measurements": "This method missed its check: for six elements, differences between mean shifts were 0.32 V off, where 0.25 was allowed and predicting no change gives 0.44. That supports a large change's direction, and not its size. The other quantities are unchecked. No measured shift was compared for Ac. No measured shift was compared for Lu.", "limits": "There is no silicon channel, gate metal or fixed charge, and the layer was put at the interface by hand. The potentials have no explicit long-range electrostatics. PET-MAD's energies favour large dipoles more than r²SCAN's do, so it probably exaggerates differences between layers. The slab's free faces can set its gap. The melt's height is fixed by an assumed volume for each oxide, which the added thickness mostly repeats.", "note": "This is one small glass. Its step scatters from glass to glass by 0.6 to 1.2 V, depending on the layer, so only the mean of many is a prediction. A state's shares are as the DFT code divides it among the atoms, and another division would give other shares.", "zero_of_the_shifts": "The blank only adds HfO₂ to HfO₂, which should shift nothing, yet its vacuum step lies 0.26 ± 0.05 V from that of the stack with no layer, for an unknown cause. So the zero of these shifts is unsure by about that much, and those from the blank were mostly more negative than the measured ones.", "threshold_shift_of_all_cells_V": {"mean": -0.499, "standard_error": 0.071, "cells": 128, "mean_from_the_stack_with_no_layer": -0.234}, "r2SCAN": {"vacuum_step_hafnia_less_silica_eV": 0.09, "slab_gap_eV": 3.929, "highest_filled_state_shares": {"O": 0.91, "Si": 0.01, "Hf": 0.01, "Ac": 0.03, "Lu": 0.04}, "lowest_empty_state_shares": {"O": 0.68, "Si": 0.28, "Hf": 0.01, "Ac": 0.02, "Lu": 0.01}, "threshold_shift_V": -1.881, "largest_force_left_eV_per_angstrom": 0.208, "dopants": {"Ac": {"effective_coordination_number": 5.43, "oxygen_bond_angstrom": 2.519, "share_of_its_oxygens_on_Si": 0.44, "share_of_its_oxygens_on_Hf": 0.64}, "Lu": {"effective_coordination_number": 5.18, "oxygen_bond_angstrom": 2.209, "share_of_its_oxygens_on_Si": 0.27, "share_of_its_oxygens_on_Hf": 0.55}}, "Si_O_Si_bridges": 42, "oxygens_on_one_Si": 12, "O_O_bonds": 0}, "structure_from_the_learned_potentials": {"cell_angstrom": [10.5, 10.5, 30.0], "elements": "O O Si O Si O Si O O O O Si O Si O O Si O O O O O O Si O O O O Si O O O Si Si Si O O Si O O Si O Si O O Si Si O O Si O Si Si O Si Si O O O O O O O O O O O Si O O Si Si Hf O O Hf O Hf Hf O O O O O O Hf O Hf O O O O O Hf Hf O Hf Hf O O Hf Hf O O Hf Hf Hf O O Hf O Hf O O O O O O Hf Hf O O O Hf O Hf O O O O O O O O O O O O Hf O O O Hf Hf O O Ac O Ac O O Ac O O O O O Ac O Ac Lu O Ac Lu", "tags": "11100011000100101010111111001111011110100100110001010000101110011011010122222211221222221121222212211121121121211122221212121121112111112112112111111111111111111111", "positions_angstrom": [[6.583, 2.7, 10.467], [2.974, 5.614, 10.058], [0.433, 5.462, 12.172], [10.055, 2.446, 9.144], [4.059, 4.326, 6.194], [10.076, 6.903, 7.986], [2.496, 6.956, 10.835], [7.077, 1.166, 12.574], [9.13, 8.247, 6.108], [6.52, 6.773, 7.949], [8.006, 0.011, 6.04], [4.713, 9.198, 10.93], [5.602, 4.932, 6.128], [1.937, 6.441, 5.886], [1.319, 7.557, 9.915], [5.473, 0.71, 6.777], [6.313, 6.274, 13.339], [7.048, 4.171, 8.181], [6.825, 4.778, 13.755], [9.766, 10.467, 7.892], [8.59, 0.692, 10.423], [5.523, 8.18, 9.987], [4.49, 0.137, 10.129], [3.352, 1.251, 9.67], [5.218, 4.738, 9.843], [9.78, 6.467, 11.618], [3.003, 5.303, 5.348], [2.064, 6.485, 7.512], [10.059, 6.89, 17.133], [8.77, 3.042, 11.519], [3.503, 2.899, 9.963], [4.97, 6.096, 12.448], [3.913, 1.186, 6.621], [8.253, 6.615, 11.158], [6.718, 4.186, 9.757], [7.05, 9.87, 14.536], [1.835, 6.395, 12.224], [9.46, 9.825, 6.402], [7.654, 5.216, 10.562], [7.665, 1.368, 8.234], [1.809, 9.397, 6.144], [8.073, 7.709, 9.962], [6.841, 5.403, 7.126], [6.835, 9.361, 8.153], [7.462, 7.06, 12.494], [10.227, 2.966, 10.769], [6.793, 7.977, 9.008], [0.389, 10.054, 5.618], [3.007, 0.001, 5.911], [6.116, 0.081, 13.447], [3.948, 2.685, 5.902], [3.74, 4.414, 9.29], [1.074, 7.456, 8.347], [0.328, 6.162, 5.581], [9.141, 1.09, 8.908], [9.542, 6.713, 6.459], [4.938, 1.003, 14.07], [3.537, 4.511, 7.675], [3.417, 9.157, 14.912], [4.699, 4.148, 17.37], [0.523, 4.357, 10.915], [3.166, 1.264, 8.066], [1.465, 8.93, 7.707], [0.34, 1.908, 11.811], [3.41, 8.238, 11.312], [2.218, 7.992, 5.382], [1.565, 10.404, 16.304], [7.732, 1.815, 11.259], [8.254, 5.712, 6.346], [2.125, 0.727, 10.584], [6.946, 0.243, 7.283], [1.701, 1.139, 12.123], [9.786, 8.773, 24.214], [2.782, 2.276, 22.646], [8.031, 4.68, 24.641], [8.034, 0.865, 23.126], [9.78, 2.278, 22.643], [4.533, 0.865, 23.129], [2.673, 2.246, 20.48], [8.08, 1.436, 20.85], [2.782, 7.523, 22.629], [1.034, 9.917, 24.646], [4.569, 6.264, 20.946], [8.037, 9.922, 24.647], [9.784, 4.996, 22.826], [6.284, 8.774, 24.218], [6.282, 10.25, 22.837], [1.035, 6.111, 23.109], [0.356, 5.478, 17.457], [9.552, 4.134, 19.62], [4.53, 9.921, 24.652], [2.834, 0.953, 18.874], [9.789, 7.524, 22.626], [2.784, 3.529, 24.227], [6.283, 3.532, 24.222], [8.031, 2.236, 24.598], [1.371, 1.632, 17.401], [9.782, 3.53, 24.225], [9.785, 10.25, 22.83], [4.477, 0.984, 20.985], [6.133, 2.163, 20.507], [8.017, 5.333, 19.07], [4.535, 2.234, 24.602], [1.147, 3.581, 20.904], [4.721, 4.98, 19.169], [1.034, 0.864, 23.125], [9.963, 2.299, 20.521], [7.808, 6.258, 20.917], [1.034, 7.475, 24.585], [6.306, 7.635, 20.545], [1.034, 4.674, 24.642], [2.958, 0.58, 14.629], [2.928, 2.064, 15.983], [5.848, 1.226, 18.726], [6.284, 4.997, 22.821], [8.036, 7.481, 24.58], [6.279, 2.276, 22.642], [2.786, 4.994, 22.828], [2.914, 7.441, 20.452], [8.034, 6.114, 23.107], [8.554, 9.777, 17.084], [4.535, 4.678, 24.643], [9.032, 7.03, 18.441], [2.783, 8.772, 24.217], [2.565, 8.775, 18.993], [2.572, 8.655, 16.861], [1.029, 2.231, 24.599], [4.33, 3.446, 20.402], [1.435, 0.056, 13.292], [1.937, 3.328, 18.544], [6.286, 7.527, 22.628], [2.843, 6.896, 16.022], [2.847, 2.017, 12.86], [7.201, 9.061, 19.582], [0.21, 4.821, 13.589], [10.274, 1.269, 18.74], [4.537, 7.48, 24.58], [4.59, 9.239, 17.409], [4.381, 10.213, 19.15], [2.784, 10.248, 22.833], [0.559, 8.139, 17.313], [4.574, 8.781, 20.561], [4.534, 6.113, 23.108], [0.989, 4.97, 19.449], [0.129, 2.482, 16.083], [5.451, 9.551, 12.328], [4.725, 3.587, 12.876], [6.632, 3.796, 19.43], [9.506, 9.435, 19.225], [7.723, 4.597, 17.221], [6.145, 6.463, 18.805], [6.749, 8.27, 16.587], [7.661, 2.244, 15.664], [1.004, 1.024, 21.03], [5.787, 7.122, 14.631], [3.524, 4.891, 14.231], [9.118, 6.816, 15.838], [9.201, 0.534, 15.292], [1.136, 6.454, 20.828], [8.886, 4.369, 15.138], [3.656, 7.086, 14.022], [2.889, 5.889, 18.984], [2.486, 4.51, 16.216], [6.424, 2.867, 17.269]]}, "structure_after_r2SCAN": {"cell_angstrom": [10.5, 10.5, 30.0], "elements": "O O Si O Si O Si O O O O Si O Si O O Si O O O O O O Si O O O O Si O O O Si Si Si O O Si O O Si O Si O O Si Si O O Si O Si Si O Si Si O O O O O O O O O O O Si O O Si Si Hf O O Hf O Hf Hf O O O O O O Hf O Hf O O O O O Hf Hf O Hf Hf O O Hf Hf O O Hf Hf Hf O O Hf O Hf O O O O O O Hf Hf O O O Hf O Hf O O O O O O O O O O O O Hf O O O Hf Hf O O Ac O Ac O O Ac O O O O O Ac O Ac Lu O Ac Lu", "tags": "11100011000100101010111111001111011110100100110001010000101110011011010122222211221222221121222212211121121121211122221212121121112111112112112111111111111111111111", "positions_angstrom": [[6.673, 2.656, 10.436], [2.93, 5.572, 10.0], [0.348, 5.497, 12.164], [10.055, 2.446, 9.144], [4.059, 4.326, 6.194], [10.076, 6.903, 7.986], [2.467, 6.906, 10.793], [6.968, 1.056, 12.499], [9.13, 8.247, 6.108], [6.52, 6.773, 7.949], [8.006, 0.011, 6.04], [4.649, 9.162, 10.87], [5.602, 4.932, 6.128], [1.937, 6.441, 5.886], [1.265, 7.518, 9.909], [5.473, 0.71, 6.777], [6.144, 6.055, 13.144], [7.048, 4.171, 8.181], [6.731, 4.559, 13.421], [9.766, 10.467, 7.892], [8.627, 0.637, 10.411], [5.486, 8.174, 9.919], [4.4, 0.119, 10.11], [3.232, 1.18, 9.661], [5.202, 4.606, 9.836], [9.688, 6.563, 11.753], [3.003, 5.303, 5.348], [2.064, 6.485, 7.512], [9.743, 6.49, 16.799], [8.838, 2.885, 11.628], [3.387, 2.844, 9.98], [4.825, 5.889, 12.22], [3.913, 1.186, 6.621], [8.199, 6.6, 11.162], [6.736, 4.152, 9.757], [7.006, 9.543, 14.328], [1.775, 6.386, 12.173], [9.46, 9.825, 6.402], [7.729, 5.162, 10.511], [7.665, 1.368, 8.234], [1.809, 9.397, 6.144], [8.066, 7.694, 9.952], [6.841, 5.403, 7.126], [6.835, 9.361, 8.153], [7.244, 6.991, 12.381], [10.232, 3.033, 10.743], [6.793, 7.977, 9.008], [0.389, 10.054, 5.618], [3.007, 0.001, 5.911], [6.055, -0.081, 13.418], [3.948, 2.685, 5.902], [3.708, 4.354, 9.298], [1.074, 7.456, 8.347], [0.328, 6.162, 5.581], [9.141, 1.09, 8.908], [9.542, 6.713, 6.459], [4.896, 0.746, 14.172], [3.537, 4.511, 7.675], [3.118, 8.769, 14.581], [4.413, 3.709, 16.961], [0.308, 4.534, 10.795], [3.166, 1.264, 8.066], [1.465, 8.93, 7.707], [0.672, 2.187, 11.71], [3.354, 8.205, 11.198], [2.218, 7.992, 5.382], [1.267, 10.01, 15.975], [7.749, 1.729, 11.274], [8.254, 5.712, 6.346], [1.908, 0.529, 10.331], [6.946, 0.243, 7.283], [1.614, 0.914, 11.916], [9.445, 8.319, 23.814], [2.442, 1.821, 22.245], [7.69, 4.225, 24.24], [7.694, 0.411, 22.725], [9.44, 1.824, 22.242], [4.192, 0.411, 22.728], [2.352, 1.819, 20.102], [7.758, 0.971, 20.461], [2.442, 7.069, 22.228], [0.693, 9.463, 24.246], [4.243, 5.794, 20.557], [7.696, 9.468, 24.246], [9.444, 4.542, 22.426], [5.944, 8.32, 23.818], [5.942, 9.796, 22.436], [0.695, 5.657, 22.708], [-0.004, 5.042, 17.075], [9.235, 3.704, 19.234], [4.19, 9.467, 24.251], [2.53, 0.516, 18.525], [9.448, 7.07, 22.226], [2.444, 3.075, 23.826], [5.943, 3.078, 23.821], [7.691, 1.782, 24.197], [1.125, 1.234, 17.089], [9.442, 3.076, 23.824], [9.445, 9.796, 22.43], [4.156, 0.535, 20.608], [5.814, 1.713, 20.099], [7.69, 4.884, 18.691], [4.195, 1.78, 24.202], [0.814, 3.143, 20.522], [4.383, 4.514, 18.742], [0.694, 0.41, 22.724], [9.625, 1.879, 20.121], [7.47, 5.793, 20.545], [0.693, 7.021, 24.184], [5.972, 7.163, 20.152], [0.694, 4.219, 24.242], [2.815, 0.212, 14.379], [2.72, 1.641, 15.722], [5.528, 0.768, 18.34], [5.943, 4.543, 22.42], [7.696, 7.027, 24.179], [5.939, 1.822, 22.241], [2.445, 4.54, 22.428], [2.594, 6.98, 20.062], [7.694, 5.66, 22.706], [8.433, 9.359, 16.857], [4.195, 4.224, 24.242], [8.71, 6.603, 18.1], [2.443, 8.318, 23.816], [2.208, 8.372, 18.679], [2.257, 8.254, 16.549], [0.689, 1.776, 24.198], [4.015, 2.99, 20.002], [1.078, -0.057, 13.078], [1.691, 2.925, 18.202], [5.945, 7.073, 22.227], [2.542, 6.493, 15.743], [3.044, 1.352, 12.542], [6.888, 8.567, 19.181], [0.234, 4.75, 13.537], [9.99, 0.912, 18.355], [4.197, 7.026, 24.179], [4.252, 8.804, 17.08], [4.066, 9.768, 18.807], [2.443, 9.794, 22.432], [0.278, 7.701, 17.007], [4.252, 8.31, 20.186], [4.194, 5.659, 22.707], [0.672, 4.528, 19.064], [-0.009, 2.18, 15.738], [5.357, 9.491, 12.255], [4.72, 3.254, 12.671], [6.322, 3.346, 19.062], [9.292, 9.001, 18.976], [7.388, 4.169, 16.858], [5.818, 6.004, 18.421], [6.599, 7.879, 16.442], [7.504, 1.834, 15.343], [0.659, 0.571, 20.637], [5.577, 6.779, 14.481], [3.346, 4.498, 13.884], [8.808, 6.462, 15.502], [9.138, 0.071, 15.029], [0.806, 6.006, 20.442], [8.74, 3.947, 14.888], [3.477, 6.712, 13.84], [2.566, 5.466, 18.595], [2.104, 4.094, 15.784], [6.129, 2.398, 16.843]]}, "run_times": ["melt and quench of 2 cells with the learned potential PET-MAD, 64 runs (164 atoms): 3,224 to 7,169 s each on 4 vCPUs (AMD EPYC, Intel Xeon).", "r²SCAN relaxation, 128 runs (164 atoms): 343 to 2,541 s each on 16 vCPUs (AMD EPYC, Intel Xeon).", "HSE06 single point, 4 runs (164 atoms): 760 to 2,092 s each on 16 vCPUs (AMD EPYC, Intel Xeon)."]}